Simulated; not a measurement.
{"formula": "Sr2CaRh4As3", "space_group": "P-4m2", "property": "relaxed structure and formation energy", "method": {"name": "r²SCAN", "program": "dft", "known_error": "On compounds other than oxides and halides in our tests, it missed measured formation enthalpies by 0.06 eV per atom and volumes by 1.6% on average. Its competing phases and elements may have used any of our builds. Put on one zero, their energies agreed within 0.13 meV per atom in nine of ten, but about one magnetic run in fifty ended in another state."}, "notes": ["A learned potential took the relaxation's first steps, and DFT finished it. No distortion of lower symmetry was looked for, except any that an order of spins or orbitals brings, so the crystal may be unstable against one.", "The hull is built from a list of measured and predicted phases of these elements, in the same method. Most of those were relaxed by a learned potential and then loosely by DFT, which in a few left the potential's cell as it was.", "In our tests the cohesive energies of 22 transition metals missed by 0.4 eV per atom on average, and a compound carries its elements' errors in proportion.", "The states at the Fermi level are averaged over about 0.1 eV.", "A label such as Rh1 counts that element's sites, in the structure's order.", "The formation energy is relative to fcc Sr (ferromagnetic in r²SCAN, unlike the real metal; the moments lower that metal by about 8 meV per Sr atom), fcc Ca, fcc Rh and black As (not its usual form).", "Our list of phases has no other structure of this formula, so none was compared."], "values": {"formation_energy_eV_per_atom": -0.825, "energy_above_hull_meV_per_atom": 87, "cohesive_energy_eV_per_atom": 4.43, "band_gap_eV": 0.0, "states_at_fermi_level_per_eV_per_atom": 0.4, "unenhanced_sommerfeld_coefficient_mJ_per_K2_per_mol_of_atoms": 0.94, "density_g_per_cm3": 7.23, "volume_Å3_per_atom": 19.56, "magnetic_order": "none", "dimensions_of_bonding": 3, "is_polar": false, "nearest_neighbours_Å": {"Rh–As": 2.39, "Ca–Rh": 2.74, "Sr–Rh": 3.18}, "neighbours": {"Sr": "8 Rh (4 at 3.18 and 4 at 3.38 Å), 6 As (4 at 3.24 and 2 at 3.55 Å) and 2 Ca at 3.55 Å [SrAs₆ trigonal prism; 1 more As at 4.02 Å]", "Ca": "4 Rh at 2.74 Å, 4 As at 2.98 Å and 4 Sr at 3.55 Å", "Rh1 and Rh2": "4 As at 2.51 Å, 4 Rh at 2.98 Å and 4 Sr at 3.38 Å [RhAs₄ tetrahedron, angles 107 to 114°]", "Rh3": "3 As (1 at 2.39 and 2 at 2.74 Å), 2 Ca at 2.74 Å and 4 Sr at 3.18 Å", "As1": "4 Rh at 2.74 Å, 4 Ca at 2.98 Å and 4 Sr at 3.55 Å [distorted AsRh₄Ca₄Sr₄ cuboctahedron]", "As2": "5 Rh (1 at 2.39 and 4 at 2.51 Å) and 4 Sr at 3.24 Å"}, "lowest_mixture_of_other_formulas": [{"formula": "SrRhAs", "space_group": "P2_13", "share_of_atoms": 0.6, "formation_energy_eV_per_atom": -0.998, "structure_is_from": "OQMD"}, {"formula": "Ca5Rh19As12", "space_group": "P-62m", "share_of_atoms": 0.218, "formation_energy_eV_per_atom": -0.804, "structure_is_by_analogy": true}, {"formula": "Ca3Rh2As2", "space_group": "Pbcm", "share_of_atoms": 0.096, "formation_energy_eV_per_atom": -1.043, "structure_is_from": "Alexandria"}, {"formula": "CaRh2", "space_group": "P6_3/mmc", "share_of_atoms": 0.086, "formation_energy_eV_per_atom": -0.448, "structure_is_by_analogy": true}], "energy_above_that_mixture_meV_per_atom": 87}, "structure": {"cell": {"a": 4.214, "c": 11.014}, "sites": [["Sr", "2g", 0, 0.5, 0.2595], ["Ca", "1a", 0, 0, 0], ["Rh", "1c", 0.5, 0.5, 0.5], ["Rh", "1d", 0, 0, 0.5], ["Rh", "2g", 0, 0.5, 0.8416], ["As", "1b", 0.5, 0.5, 0], ["As", "2g", 0, 0.5, 0.6243]], "relaxed_in": "r²SCAN", "before_relaxation": {"source": "a calculated one from the Alexandria database", "space_group": "P-4m2", "cell": {"a": 4.231, "c": 11.188}, "sites": [["Sr", "2g", 0, 0.5, 0.2605], ["Ca", "1a", 0, 0, 0], ["Rh", "1c", 0.5, 0.5, 0.5], ["Rh", "1d", 0, 0, 0.5], ["Rh", "2g", 0, 0.5, 0.8419], ["As", "1b", 0.5, 0.5, 0], ["As", "2g", 0, 0.5, 0.6246]]}}, "notes_on_the_results": {"notes": ["Through its 6 As, Sr shares faces with 2 Sr, edges with 2 Sr, 2 Ca and 9 Rh, and corners with 8 Sr (Sr–As–Sr 130 to 134°), 4 Ca and 10 Rh. Through its 4 As, Ca shares edges with 4 Sr, 4 Ca and 4 Rh, and corners with 8 Sr, 4 Ca (Ca–As–Ca 180°) and 8 Rh. Through their 4 As, Rh1 and Rh2 each share edges with 4 Sr and 4 Rh, and corners with 8 Sr and 8 Rh (Rh–As–Rh 114 to 123°). Through its 3 As, Rh3 shares edges with 5 Sr and 2 Ca, and corners with 2 Sr, 4 Ca and 10 Rh (Rh–As–Rh 101 to 123°).", "No lower state came from starting with parallel spins."]}, "run_times": {"relaxation_and_ground_state": ["The learned potential PET-MAD, first guess at the structure, which DFT may not use (10 atoms): 14 s on 4 vCPUs (AMD EPYC).", "r²SCAN single point, 5 runs (10 atoms): from 12 s (196 k-points, light settings) to 22 s (432 k-points) on 4 vCPUs (AMD EPYC), summing to 91 s.", "r²SCAN relaxation (10 atoms, 196 k-points, 6 steps): 33 s on 4 vCPUs (AMD EPYC).", "r²SCAN single point with band energies (10 atoms, 256 k-points, bands at 115 k-points): 19 s on 16 vCPUs (Intel Xeon).", "Together these used 14 vCPU-minutes."]}}